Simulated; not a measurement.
{"formula": "VCrAlC", "space_group": "P6_3mc", "property": "relaxed structure and formation energy", "method": {"name": "r²SCAN", "program": "dft", "known_error": "On magnetic metals in our tests, it missed measured formation enthalpies by 0.08 eV per atom and volumes by 2% on average. Its competing phases and elements may have used any of our builds. Put on one zero, their energies agreed within 0.13 meV per atom in nine of ten, but about one magnetic run in fifty ended in another state."}, "notes": ["A learned potential took the relaxation's first steps, and DFT finished it. No distortion of lower symmetry was looked for, except any that an order of spins or orbitals brings, so the crystal may be unstable against one.", "The hull is built from a list of measured and predicted phases of these elements, in the same method. Most of those were relaxed by a learned potential and then loosely by DFT, which in a few left the potential's cell as it was.", "In our tests the cohesive energies of 22 transition metals missed by 0.4 eV per atom on average, and a compound carries its elements' errors in proportion.", "The states at the Fermi level are averaged over about 0.1 eV.", "The formation energy is relative to bcc V, antiferromagnetic bcc Cr, fcc Al and graphite.", "r²SCAN puts the magnetic metals Cr, Fe and Co too low in energy beside many of their compounds, so one that has been made can seem unstable, most of all where that element is among its competing phases. In our tests, the formation energies of CoSb, Co₂P, Zr₂Co, HfCo₂, FeGe, FeSi and Cr₃Si lay about 0.1 to 0.2 eV per atom above measured ones, but those of Pt's alloys with Cr or Fe (CrPt₃, FePt, FePt₃ and Fe₃Pt) lay about as far below.", "r²SCAN can give a metal moments that are too large, or that the real one lacks, and can choose the wrong order."], "caution": "Some of these results are doubtful; see the notes after them.", "values": {"formation_energy_eV_per_atom": -0.347, "energy_above_hull_meV_per_atom": 74, "cohesive_energy_eV_per_atom": 5.19, "band_gap_eV": 0.0, "states_at_fermi_level_per_eV_per_atom": 0.5, "unenhanced_sommerfeld_coefficient_mJ_per_K2_per_mol_of_atoms": 1.19, "density_g_per_cm3": 5.05, "volume_Å3_per_atom": 11.67, "magnetic_order": "antiferromagnetic", "kind_of_order_is_decided_in_this_method": true, "net_moment_μB_per_formula_unit": 0.0, "dimensions_of_bonding": 3, "is_polar": true, "nearest_neighbours_Å": {"Cr–C": 1.98, "V–C": 2.01, "Cr–Al": 2.71}, "neighbours": {"V": "3 C at 2.01 Å, 3 Al at 2.72 Å, 3 Cr at 2.77 Å and 6 V at 2.88 Å", "Cr": "3 C at 1.98 Å, 3 Al at 2.71 Å, 3 V at 2.77 Å and 6 Cr at 2.88 Å", "Al": "3 Cr at 2.71 Å, 3 V at 2.72 Å and 6 Al at 2.88 Å [anticuboctahedron]", "C": "3 Cr at 1.98 Å and 3 V at 2.01 Å [CCr₃V₃ octahedron]"}, "lowest_mixture_of_other_formulas": [{"formula": "V6C5", "space_group": "P3_112", "share_of_atoms": 0.418, "formation_energy_eV_per_atom": -0.662, "structure_is_from": "the Materials Project"}, {"formula": "CrAl", "space_group": "Pm-3m", "share_of_atoms": 0.413, "formation_energy_eV_per_atom": -0.232, "structure_is_by_analogy": true}, {"formula": "VCr2AlC2", "space_group": "P6_3/mmc", "share_of_atoms": 0.13, "formation_energy_eV_per_atom": -0.304, "structure_is_from": "our own calculations"}, {"formula": "Al4C3", "space_group": "R-3m", "share_of_atoms": 0.038, "formation_energy_eV_per_atom": -0.22, "structure_is_from": "the Materials Project"}], "energy_above_that_mixture_meV_per_atom": 74}, "structure": {"cell": {"a": 2.877, "c": 13.017}, "sites": [["V", "2b", "1/3", "2/3", 0], ["Cr", "2b", "1/3", "2/3", 0.33], ["Al", "2b", "1/3", "2/3", 0.6659], ["C", "2a", 0, 0, 0.4133]], "relaxed_in": "r²SCAN", "before_relaxation": {"source": "a calculated one from the Open Quantum Materials Database", "space_group": "P6_3mc", "cell": {"a": 2.879, "c": 12.843}, "sites": [["V", "2b", "1/3", "2/3", 0], ["Cr", "2b", "1/3", "2/3", 0.3301], ["Al", "2b", "1/3", "2/3", 0.6684], ["C", "2a", 0, 0, 0.4114]]}}, "notes_on_the_results": {"notes": ["Through its 3 C, V shares edges with 3 Cr, and corners with 6 V (V–C–V 92°) and 3 Cr. Through its 3 C, Cr shares edges with 3 V, and corners with 3 V and 6 Cr (Cr–C–Cr 93°). That count leaves out Al.", "Another structure of this formula, one from the Materials Project in space group P-3m1, lies 1 meV per atom above the crystal, which counts as a tie, and has nearly the same volume.", "A non-collinear magnetic order, of which none was calculated, is likely to be lower.", "In its magnetic order, a distortion strains the crystal by up to 0.2% and shifts atoms by up to 0.01 Å, which is averaged out in the structure that is given."]}, "run_times": {"relaxation_and_ground_state": ["The learned potential PET-OMat, first guess at the structure, which DFT may not use (8 atoms): 8 s on 4 vCPUs (AMD EPYC).", "r²SCAN single point, 12 runs (8 atoms): from 8 s (432 k-points, light settings) to 58 s (1,156 k-points, spin-polarised) on 4 vCPUs (AMD EPYC), summing to 4.6 min.", "r²SCAN single point, 16 runs (spin-polarised): from 10 s (16 atoms, 216 k-points, light settings) to 1.8 min (32 atoms, 400 k-points) on 16 vCPUs, summing to 9.5 min.", "r²SCAN relaxation, 10 runs (spin-polarised): from 12 s (8 atoms, 507 k-points, 5 steps) to 64 s (32 atoms, 120 k-points, 6 steps) on 16 vCPUs (AMD EPYC), summing to 5.2 min.", "r²SCAN single point with band energies (32 atoms, 400 k-points, bands at 130 k-points, spin-polarised): 2.3 min on 16 vCPUs (AMD EPYC).", "Together these used 4.9 vCPU-hours."]}}